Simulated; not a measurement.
{"formula": "CsHg2InI4", "space_group": "P1", "property": "Bader charges", "method": {"name": "r²SCAN+rVV10, with Bader's analysis of the density", "program": "our DFT code", "known_error": "In our tests on over 100 crystals, our DFT code's and VASP's mean charges of an element differed by 0.01 e in the median, and by about 0.3 e at most, in perchlorates, where our DFT code's match a calculation with all the electrons."}, "notes": ["A Bader charge is not an oxidation state: in a salt it's usually smaller, and in an alloy it also counts how the atoms share the space.", "Our own script averages the atoms' charges, and gives any maximum of the density on a bond between two like atoms of a non-metal or metalloid to those atoms.", "The values leave out spin–orbit coupling.", "The remaining notes are on the crystal's structure and ground state.", "The gap of a halide in r²SCAN+rVV10 is typically 25 to 35% too narrow, by our tests."], "caution": "The crystal's structure or ground state is in some doubt; see the notes after the results.", "structure": {"cell": {"a": 7.221, "b": 7.189, "c": 7.078, "alpha": 101.24, "beta": 103.11, "gamma": 99.25}, "sites": [["Cs", "1a", 0, 0, 0], ["Hg", "1a", 0.3156, 0.5846, 0.1856], ["Hg", "1a", 0.4324, 0.8277, 0.6609], ["In", "1a", 0.8308, 0.3832, 0.5233], ["I", "1a", 0.1827, 0.2773, 0.5782], ["I", "1a", 0.5591, 1.1032, 0.2274], ["I", "1a", 0.7419, 0.433, 0.881], ["I", "1a", 0.8754, 0.74, 0.4399]], "relaxed_in": "r²SCAN+rVV10", "starting_structure": "a calculated one from the Alexandria database"}, "values": {"mean_charges_e": {"Cs": 0.84, "Hg": -0.03, "In": 1.13, "I": -0.47}, "mean_basin_volumes_Å3": {"Cs": 40.8, "Hg": 43.5, "In": 21.2, "I": 48.5}}, "ground_state": {"method": "r²SCAN+rVV10", "program": "our DFT code", "energy_above_hull_meV_per_atom": 89, "magnetic_order": "none"}, "notes_on_the_results": {"notes": ["The remaining notes are on the crystal's structure and ground state.", "The crystal's relaxation moved far from the starting structure."]}, "run_times": {"this_property": ["Our DFT code, r²SCAN+rVV10 single point with Bader charges (8 atoms, 140 k-points): 37 s on 16 vCPUs (Intel Xeon)."]}}